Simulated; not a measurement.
{"film": "Cu", "face": "Cu(111)", "precursor": "Cu(acac)2", "co_reactants": ["O2"], "abbreviations": {"Hacac": "acetylacetone (enol), C5H8O2", "acac": "acetylacetonate, C5H7O2"}, "about": "A calculated cycle of thermal atomic layer deposition (ALD), in growth on one face of the film itself, so it says nothing of nucleation on another material. Its values are calculated, and use a measurement only where they say so. The precursor and the process may never have been tried, and volatility wasn't calculated. * marks an adsorbed species, (g) a gas and (s) a solid. Formulas show which atoms are joined, and no multiple bonds.", "caveat": "In rev-vdW-DF2's tests of this slab with Cl, CO and an adatom, a finer k-mesh than the energies' moved an energy of adsorption by up to 0.02 eV (1.4%), a wider cell (where the site was the same) by 0.03 eV (2.2%), and more held layers by 0.04 eV (3.0%), where the percentages are of those energies' mean size.", "series": ["Thermal ALD on Cu(111) with O2, in which the metal's precursor changes", "Thermal ALD on Cu(111) from Cu(acac)2, in which the co-reactant changes", "Thermal ALD from Cu(acac)2 and O2, in which the film or its face changes"], "conditions": "Cu(acac)2 at 10 Pa for 2 s, then O2 at 100 Pa for 10 s, each followed by 5 s in vacuum.", "method": {"slab": "The slab was cut from the crystal at rev-vdW-DF2's lattice (a = 3.608 Å), and is 6.2 Å thick, with its lowest 50% of atoms held.", "dft": "Plane-wave PAW DFT in our DFT code. Each adsorbed fragment and each step was calculated alone on a slab about 11 to 14 Å wide. Learned potentials proposed poses and paths, and rev-vdW-DF2 gave the structures and the adsorbates' harmonic vibrations. r²SCAN+rVV10, optB88-vdW and RPBE are single points on those. optB88-vdW is close kin to rev-vdW-DF2, so their agreement shows little. RPBE has no dispersion, and can leave a molecule unbound on those structures, which acts as a false barrier to its landing, so its kinetics means little for bulky precursors.", "network": "The steps were listed by rule: the loss of each ligand, the scissions of small fragments, chosen transfers of H and of ligands, and the ways to volatile products. A step outside that list may be faster. A metal complex or silane that any of our cycles doses is taken only in the pose in which it lands, even where a step makes it on the face. Some have a form that is lower by 0.2 to about 2 eV, so such a step can be far too slow. A larger ligand breaks down only by the one or two routes that a rough search with the learned potential PET-MAD found easiest, and takes H in one order. That choice matters: for one Ru precursor, adding other cycles' carbon fragments cut the growth 7 to 600 times, and the precursor's own deposition thousands of times.", "rates": "Harmonic transition-state theory, on the adsorbates' own modes less a saddle's lowest, with those under 50 cm⁻¹ raised to that, and ideal gases with their full entropy. There's no tunnelling, and equivalent paths count once. Diffusion and a molecule's landing in its adsorbed state are assumed to have no barrier. An atom joins or leaves a solid, with no barrier, as a bare adatom. On a flat face a lone one usually lies well above the solid, so the last ligand may leave more easily at a real step or island. A metal atom can also do so with one of the face's O, as at a kink, and in a further run with one halogen. Either can give etching, which may or may not be real. Where DFT's layers of a compound film's own elements, or of Al or Zn, gather into islands, atoms also pass straight between those and the solids, which can speed etching as well as growth, though a step's values are a lone adatom's. Other atoms first have to leave theirs.", "simulation": "Our own mean-field rate equations, with 15 sites a nm² and nothing fitted to measurements, ran from the clean face for up to 100 cycles. Residues can go on building up for thousands, so even a growth that isn't marked as still changing may later fall, or stop. By-products never return, one with a metal, Si or B but no C or H leaves no faster than its vapour pressure in that functional allows (where it isn't also a reactant, and the calculated solids and 100 Pa of O2 can make it up; RPBE's is often many powers of ten above the others', and can give false etching), and the face keeps its structure. In a cycle, residues stay on top and block the face, and a solid that their chemical potentials favour is only noted. The precursor was also run by itself, on the steps that all its cycles on this face share, and once more with its metal's carbides, nitrides, oxides and phosphides free to grow and one atomic layer of the film within reach. Any carbon of its own can also become graphite, with no barrier, in a third such run, and in no other. In those three its own O, and its N except on a nitride, are crowded as its other fragments are. No other solid has a surface of its own, so the model can miss the growth of an oxide that ends a real window. The cycles ended sooner only where they repeated exactly, or were very slow to integrate. Any others are marked as still changing if their deposit varied by over 5% plus 0.005 atoms a nm² in the last 30, unless they swing. A swing's mean can depend on the time steps. Bare foreign adatoms that are under 1e-20 a site name no solid, unless the face also holds islands of them, or bare carbon chains.", "crowding": "A fragment's binding weakens as in DFT's layers of it, or of one with the same two or more atoms other than H, and steeply beyond the densest, which a small cell can make too sharp for a large ligand. Any other, and NH3, is raised by the layer's spreading pressure times its van der Waals footprint, and if it's volatile by at most its binding. Any attraction in DFT's layers is left out, unless single atoms gather into islands. A gas with a calculated vapour pressure counts as volatile above 1e-4 Pa, a sharp switch that can itself start or stop the growth. Only this cycle's own layers lend their curves, so another cycle on this face may crowd the same fragment differently. A molecule that may lie on top of the layer takes almost no room, so one that evaporates slowly can pile up past a layer. A metal complex's saddle is raised as its reactants are, and any other by the mean of its two sides. There are no hydrogen bonds between unlike species, so NH3 and H2O are hindered too much. In 5678 of our rev-vdW-DF2 calculations of a fragment or a saddle in a layer of another, made after this rule was chosen, the mean rise was 0.52 eV, and 0.80 eV by this rule, whose mean error was 0.50 eV (77% of the rises' mean size). 40% of those layers were of O, CO, Cl or F, and 75% on pure metals. A full layer can jam, since a step's products need their whole size in it, which can give a false lack of growth. Growth can be very sensitive to those sizes: making one residue 7% smaller cut one cycle's a hundredfold, and giving fragments that differ only in H their own sizes, in place of one, moved some onsets by over 200 K, in several functionals alike. The model also assumes that H crowds only H, that bare metal atoms crowd only each other, that a co-reactant's own O, N, halogen, Si, B, Al or Zn species crowd only each other (but for O beside a halide or oxide precursor), and that all the rest crowd each other. In DFT's layers those groups do crowd each other. The assumption stands in for a real layer's defects and for reactions on top of it, so the groups' amounts can add up to more than a real face holds. One further run has a single group. Where a layer was calculated in two cells, and its lone fragment binds more strongly in the wider one than in the narrower, that gain is left out, as is any smaller repulsion."}, "checks_against_measurements": ["This model missed our pass mark against published processes (70% of each outcome right, and temperatures within 50 K, better than guessing their median and 75% in order). So did an earlier version, whose cases guided its changes. It ran at its own doses, on flat faces, and is fitted to no case, but wasn't built blind to any. Growth counted, self-limited or not, at any temperature that the paper tried, unless one foreign solid stayed favoured. The figures are rev-vdW-DF2's. Its new cases are too few for a pass. Of 6 processes that grew the metal, it grew it in 3, but all of those are just old cases with one more dose. In 6 that grew an oxide or a nitride, it grew no metal, but nothing else either. For 7 precursors, its temperatures of decomposition were a mean 219 K from the published ones (42% of the absolute temperature; +162 K with its sign), or 120 K (23%; +40 K) if their carbon can become graphite, against 85 K for guessing their median. Many of the published ones are only upper bounds, and one is disputed. On the old cases, which are no test of the changes, it grew the metal in 19 of the 24 that did (RPBE in 4, and rev-vdW-DF2 in 2 if every adsorbate crowds every other), and wrongly in 3 of the 11 that didn't. It was off by 78 K (16%; +58 K) in 18 lowest reported temperatures of growth, against 47 K for guessing, and by 267 K (50%; +255 K) in 8 of decomposition, or 126 K (24%; +37 K) with graphite, against 86 K. Temperatures outside 50 to 650 °C count as those ends, and without graphite 9 of the 15 precursors didn't decompose below 650 °C. Most of the processes that grew the metal burn the ligands of Ru, Rh or Ir, and none confirms the model's growth from a chloride, or of a silicide or an aluminide.", "The model also missed our pass mark on published processes for Co, Cu, Ni, Pt, W and four nitrides, with no silicide or aluminide among them. They were listed beforehand, but the model was then changed after runs on closely related cycles, and a few weren't calculated. In rev-vdW-DF2 it grew the metal in 13 of 15 that did (7 if every adsorbate crowds every other, and 4 in RPBE), though two of those were only a Cu precursor's own decomposition. The count stayed at 13 until more of nitrogen's steps were added, which made it 14, but that came after these results had been seen, so the gain is no test. It grew the metal in just 2 of 12 more that had been set aside as poorer tests. It grew a conducting nitride in 2 of 10 that did, and only from 450 °C. Of 28 that gave an oxide, another nitride or nothing, it wrongly grew the conductor in 11 (4 with that crowding), and nothing in 14. With O₂ or O₃ as the only co-reactant, all 12 processes of Co, Cu, Ni and W really gave oxides, but it gave the metal in 7. It was off by a mean 122 K (23% of the absolute temperature; +89 K with its sign) in 11 lowest reported temperatures of growth, most of all on the nitrides, against 79 K for guessing their median. In 11 temperatures of decomposition, many only bounds and none on Cu or Ni, it was off by 264 K (51%; +264 K), or 135 K (26%; +84 K) with graphite, against 66 K. Those figures count as 650 °C the 2 that didn't grow below that, and the 7 that didn't decompose (1 with graphite).", "Against the tabulated enthalpies of 26 whole reactions of 12 precursors (halides, carbonyls and RuO₄), for each molecule of precursor, the mean absolute error was 1.57 eV (47% of the mean size) in rev-vdW-DF2, 1.59 (47%) in r²SCAN+rVV10, 1.94 (57%) in optB88-vdW and 1.76 (52%) in RPBE. Every one was too far uphill in every method, so the methods' spread doesn't show this error. VASP repeated three of them in all but RPBE, and was a further 0.05 to 0.36 eV uphill (2% to 13% of the error). In rev-vdW-DF2, 93 differences between them of over 0.3 eV (5.1 on average) were 15% off, and 95% had the right sign. So rev-vdW-DF2 missed our pass mark (0.5 eV and 15%). For 3 that burn two precursors' ligands, the mean absolute error was 5.53 eV (8.9% of the mean size) in rev-vdW-DF2, 4.46 (7.1%) in r²SCAN+rVV10, 5.67 (9.1%) in optB88-vdW and 4.88 (7.8%) in RPBE. So rev-vdW-DF2 missed our pass mark (the same).", "Against 15 barriers of small molecules on Ru, Rh, Ir and NiAl, derived from measurements (three are those of functionals that match molecular beams, one of them RPBE), the mean absolute error was 0.41 eV (46% of the mean size) in rev-vdW-DF2, 0.50 (55%) in r²SCAN+rVV10, 0.35 (39%) in optB88-vdW and 0.16 (18%) in RPBE. On average rev-vdW-DF2 put the 7 from the gas 0.56 eV (77%) too low, the 5 splittings on the surface 0.29 eV (31%) too low and the 3 recombinations 0.28 eV (22%) too high. In rev-vdW-DF2, 29 differences between them of over 0.2 eV (0.87 on average) were 58% off, and 86% had the right sign. So rev-vdW-DF2 missed our pass mark (0.2 eV and 25%, with differences under 50% off and 85% right in sign). RPBE met it. Trends between faces are barely tested. No measured case had a halogen, a precursor or a large ligand, or was on Mo or a silicide.", "Against 9 binding energies of H, O and small molecules on Ru, Rh and Ir, derived from measurements, the mean absolute error was 0.33 eV (29% of the mean size) in rev-vdW-DF2, 0.49 (43%) in r²SCAN+rVV10, 0.33 (29%) in optB88-vdW and 0.29 (25%) in RPBE. In rev-vdW-DF2, all of them were too strong. RPBE's error is mostly that of NH₃ and two alkanes, which it binds too weakly or not at all. In rev-vdW-DF2, 7 differences between them of over 0.2 eV (0.61 on average) were 25% off, and 100% had the right sign. So rev-vdW-DF2 missed our pass mark (0.2 eV and 25%, with differences under 50% off and 85% right in sign). Trends between faces are barely tested. No measured case had a halogen, a precursor or a large ligand, or was on Mo or a compound."], "this_network": {"fragments": 82, "steps": {"with a saddle": 153, "with no saddle on their lowest proposed path": 1, "with an estimated top": 1}, "layers": 11}, "how_steps_are_given": "Each functional's list is the reaction energy and the barrier (electronic, in eV), and log10 of the rate constant per second at 200, 300 and 400 °C. All are for the bare face, and count from reactants that lie apart, so crowding changes them. A rate is the constant times each reactant's coverage, and a landing's is for one site at its dose's pressure. The bonds and the prefactor are rev-vdW-DF2's, and the prefactor goes with the electronic barrier at 300 °C. The lists of fastest steps rank only scissions, chosen transfers and desorption, and not additions or most other reverse steps, which may be faster.", "cycle": {"simulation": "rev-vdW-DF2's at 225 °C", "outcome": "self-limited growth", "its last cycle's balance for each Cu atom, to two figures, without traces but with side reactions, which an endless supply of gas can make huge": "Cu(acac)2(g) + 3.5 O2(g) → Cu(s) + 0.34 Hacac(g) + 0.46 CH3C(O)CHCO(g) + 0.54 CH3C(O)CHO(g) + 0.96 CH2CO(g) + 2.1 CO2(g) + 0.12 HCHO(g) + 0.61 CO(g) + 2.5 H2O(g)", "route": "One closed route along that cycle's net flows, for one unit of Cu. Others run beside it, so its net reaction needn't be the balance.", "net": {"reaction": "Cu(acac)2(g) + 3/2 O2(g) → Cu(s) + 2 CH3C(O)CHO(g) + 2 CH2CO(g) + H2O(g)", "electronic energy, and free energy at 200, 300 and 400 °C with each gas at 1 bar, in eV": {"rev-vdW-DF2": [-1.42, -3.95, -4.41, -4.87], "r²SCAN+rVV10": [-0.74, -3.27, -3.73, -4.19], "optB88-vdW": [-1.38, -3.91, -4.37, -4.84], "RPBE": [-1.91, -4.44, -4.9, -5.36]}, "agreement": "The functionals agree on the sign at 300 °C, where they differ by up to 1.17 eV, or 27% of its mean size.", "by_other_methods": {"about": "Enthalpy at 298 K, partly from measurement. The gases and the solid's free atoms are in each method, in Gaussians, with rev-vdW-DF2's vibrations. The atoms condense by their elements' measured enthalpies of sublimation (CRC Handbook, 2000), and a compound forms from its elements in rev-vdW-DF2. It has no spin–orbit coupling, whose lowering of a heavy atom would put deposition further downhill. No rate or simulation uses it. Against the tabulated enthalpies of 12 reductions of gaseous halides and oxides by H₂, the mean absolute error was 0.46 eV (20% of the mean size) in ωB97M-V, 0.55 (23%) in ωB97M(2) and 0.35 (15%) in CCSD(T). So ωB97M-V missed our pass mark (0.5 eV and 15%). On the 26 reactions by which the slabs' methods were checked, the mean absolute error was 0.72 eV (21% of the mean size) in ωB97M-V, 0.85 (25%) in ωB97M(2) and 0.32 (9.4%) in CCSD(T). On the 3 that burn ligands, the mean absolute error was 1.68 eV (2.7% of the mean size) in ωB97M-V, 1.68 (2.7%) in ωB97M(2) and 0.32 (2.1%) in CCSD(T) (on the 1 that gave a value). No scored case had Rh or Ir.", "enthalpy_at_25_°C_eV": {"ωB97M-V": -1.9, "ωB97M(2)": -1.97}}}, "doses": [{"dose": "Cu(acac)2", "sum": "Cu(acac)2(g) + O* → Cu(s) + 2 CH3C(CH)O* + 2 CH2CO(g) + H2O(g)", "steps": [{"step": "Cu(acac)2(g) → Cu(acac)2*", "rev-vdW-DF2": [-1.55, 0.0, 3.7, 3.7, 3.6], "r²SCAN+rVV10": [-2.0, 0.0, 3.7, 3.7, 3.6], "optB88-vdW": [-1.8, 0.0, 3.7, 3.7, 3.6], "RPBE": [0.94, 0.94, -11.4, -9.6, -8.2]}, {"step": "Cu(acac)2* → Cu(acac)* + acac*", "rev-vdW-DF2": [-0.04, 0.1, 11.4, 11.6, 11.7], "r²SCAN+rVV10": [-0.05, 0.1, 11.4, 11.6, 11.8], "optB88-vdW": [0.02, 0.11, 11.3, 11.5, 11.7], "RPBE": [-0.54, 0.0, 13.0, 13.1, 13.1], "bonds_at_the_saddle": "Cu–O 2.41 Å", "log10_prefactor": 12.5}, {"step": "Cu(acac)* → Cu* + acac*", "rev-vdW-DF2": [0.57, 0.67, 5.7, 7.0, 7.8], "r²SCAN+rVV10": [0.52, 0.65, 5.9, 7.1, 7.9], "optB88-vdW": [0.53, 0.62, 6.3, 7.4, 8.2], "RPBE": [0.96, 1.08, 1.3, 3.3, 4.7], "bonds_at_the_saddle": "Cu–O 2.54 Å", "log10_prefactor": 12.8}, {"step": "Cu* → Cu(s)", "reaction_energy_eV": {"rev-vdW-DF2": -0.81, "r²SCAN+rVV10": -0.97, "optB88-vdW": -0.76, "RPBE": -0.7}}, {"step": "acac* + O* → CH3C(O)CHC(CH2)O* + OH*", "times": "2", "rev-vdW-DF2": [-0.13, 0.46, 8.0, 8.6, 9.1], "r²SCAN+rVV10": [-0.33, 0.42, 8.5, 9.0, 9.4], "optB88-vdW": [-0.01, 0.51, 7.5, 8.2, 8.7], "RPBE": [0.37, 0.72, 5.2, 6.3, 7.1], "bonds_at_the_saddle": "C–H 1.44 Å, H–O 1.20 Å", "log10_prefactor": 12.7}, {"step": "CH3C(O)CHC(CH2)O* → CH3C(CH)O* + CH2CO*", "times": "2", "rev-vdW-DF2": [1.32, 1.32, 0.9, 3.3, 5.0], "r²SCAN+rVV10": [1.51, 1.53, -1.4, 1.4, 3.3], "optB88-vdW": [1.31, 1.31, 1.2, 3.5, 5.2], "RPBE": [0.72, 0.98, 4.5, 6.2, 7.5], "bonds_at_the_saddle": "C–C 2.54 Å", "log10_prefactor": 14.9}, {"step": "CH2CO* → CH2CO(g)", "times": "2", "rev-vdW-DF2": [0.39, 0.39, 12.1, 12.6, 13.0], "r²SCAN+rVV10": [0.55, 0.55, 10.4, 11.2, 11.8], "optB88-vdW": [0.42, 0.42, 11.7, 12.3, 12.7], "RPBE": [-0.16, 0.0, 13.0, 13.1, 13.1], "log10_prefactor": 16.0}, {"step": "2 OH* → H2O* + O*", "rev-vdW-DF2": [0.55, 0.55, 8.4, 9.3, 9.9], "r²SCAN+rVV10": [0.78, 0.78, 5.9, 7.5, 8.5], "optB88-vdW": [0.56, 0.56, 8.3, 9.3, 9.8], "RPBE": [0.26, 0.34, 10.2, 10.7, 11.0], "bonds_at_the_saddle": "O–H 1.38 Å, H–O 1.11 Å", "log10_prefactor": 14.2}, {"step": "H2O* → H2O(g)", "rev-vdW-DF2": [0.31, 0.31, 11.7, 12.1, 12.3], "r²SCAN+rVV10": [0.44, 0.44, 10.2, 10.8, 11.3], "optB88-vdW": [0.32, 0.32, 11.5, 11.9, 12.2], "RPBE": [-0.04, 0.0, 13.0, 13.1, 13.1], "log10_prefactor": 14.8}]}, {"dose": "O2", "sum": "2 CH3C(CH)O* + 3/2 O2(g) → 2 CH3C(O)CHO(g) + O*", "steps": [{"step": "O2(g) → O2*", "times": "3/2", "rev-vdW-DF2": [-0.99, 0.0, 5.2, 5.1, 5.1], "r²SCAN+rVV10": [-1.16, 0.0, 5.2, 5.1, 5.1], "optB88-vdW": [-1.06, 0.0, 5.2, 5.1, 5.1], "RPBE": [-0.18, 0.0, 3.2, 3.0, 2.9]}, {"step": "O2* → 2 O*", "times": "3/2", "rev-vdW-DF2": [-2.51, 0.09, 12.3, 12.4, 12.5], "r²SCAN+rVV10": [-2.81, 0.12, 12.0, 12.2, 12.4], "optB88-vdW": [-2.51, 0.08, 12.4, 12.6, 12.6], "RPBE": [-2.35, 0.13, 11.9, 12.1, 12.3], "bonds_at_the_saddle": "O–O 1.74 Å", "log10_prefactor": 13.3}, {"step": "CH3C(CH)O* + O* → CH3C(O)CHO*", "times": "2", "rev-vdW-DF2": [-0.31, 1.14, 0.7, 2.9, 4.4], "r²SCAN+rVV10": [-0.16, 1.36, -1.6, 0.9, 2.7], "optB88-vdW": [-0.33, 1.11, 1.1, 3.1, 4.6], "RPBE": [-0.25, 1.12, 0.9, 3.0, 4.5], "bonds_at_the_saddle": "C–O 2.05 Å", "log10_prefactor": 12.9}, {"step": "CH3C(O)CHO* → CH3C(O)CHO(g)", "times": "2", "rev-vdW-DF2": [1.13, 1.13, 7.2, 9.2, 10.5], "r²SCAN+rVV10": [1.67, 1.67, 1.5, 4.4, 6.5], "optB88-vdW": [1.17, 1.17, 6.9, 8.9, 10.3], "RPBE": [-0.18, 0.0, 13.0, 13.1, 13.1], "log10_prefactor": 19.1}]}]}, "competing_reactions": {"fastest_steps_of_each_reactant_and_ligand": {"Cu(acac)2*": [{"step": "Cu(acac)2* → Cu(acac)* + acac*", "values": "as above"}, {"step": "Cu(acac)2* + O* → Cu(CH3C(O)CHC(CH2)O)(acac)* + OH*", "rev-vdW-DF2": [-0.4, 0.4, 9.1, 9.6, 10.0], "r²SCAN+rVV10": [-0.64, 0.38, 9.3, 9.7, 10.1], "optB88-vdW": [-0.31, 0.46, 8.5, 9.1, 9.5], "RPBE": [0.02, 0.58, 7.3, 8.1, 8.7], "bonds_at_the_saddle": "C–H 1.43 Å, H–O 1.19 Å", "log10_prefactor": 13.1}, {"step": "Cu(acac)2* + H* → Cu(acac)* + Hacac*", "note": "Its top is the highest of several saddles.", "rev-vdW-DF2": [-0.14, 0.66, 5.8, 7.0, 7.9], "r²SCAN+rVV10": [0.23, 0.85, 3.8, 5.3, 6.4], "optB88-vdW": [-0.08, 0.69, 5.5, 6.7, 7.6], "RPBE": [-0.96, 0.73, 5.1, 6.4, 7.4], "bonds_at_the_saddle": "Cu–O 2.03 Å, O–H 1.48 Å", "log10_prefactor": 12.8}, {"step": "Cu(acac)2* → Cu(acac)2(g)", "rev-vdW-DF2": [1.55, 1.55, 1.6, 4.4, 6.4], "r²SCAN+rVV10": [2.0, 2.0, -3.2, 0.4, 2.9], "optB88-vdW": [1.8, 1.8, -1.0, 2.2, 4.5], "RPBE": [-0.94, 0.0, 13.0, 13.1, 13.1], "log10_prefactor": 18.0}], "O2*": [{"step": "O2* → 2 O*", "values": "as above"}, {"step": "O2* → O2(g)", "rev-vdW-DF2": [0.99, 0.99, 6.3, 8.0, 9.2], "r²SCAN+rVV10": [1.16, 1.16, 4.5, 6.6, 8.0], "optB88-vdW": [1.06, 1.06, 5.6, 7.4, 8.7], "RPBE": [0.18, 0.18, 13.0, 13.1, 13.1], "log10_prefactor": 16.8}], "acac*": [{"step": "acac* + O* → CH3C(O)CHC(CH2)O* + OH*", "values": "as above"}, {"step": "acac* → CH3C(O)CHC(CH2)O* + H*", "rev-vdW-DF2": [0.44, 1.16, 1.4, 3.2, 4.5], "r²SCAN+rVV10": [0.18, 1.05, 2.5, 4.1, 5.3], "optB88-vdW": [0.57, 1.29, -0.1, 2.0, 3.5], "RPBE": [0.95, 1.57, -3.0, -0.4, 1.4], "bonds_at_the_saddle": "C–H 1.68 Å", "log10_prefactor": 13.4}, {"step": "acac* → CH3C(CH)O* + CH3CO*", "rev-vdW-DF2": [1.1, 1.28, -0.8, 1.4, 3.1], "r²SCAN+rVV10": [1.03, 1.26, -0.6, 1.6, 3.2], "optB88-vdW": [1.2, 1.38, -1.9, 0.6, 2.3], "RPBE": [1.09, 1.5, -3.2, -0.5, 1.4], "bonds_at_the_saddle": "C–C 2.19 Å", "log10_prefactor": 12.7}]}, "the_precursor_alone": {"about": "One dose and purge of the precursor on the clean face at 400 °C, in rev-vdW-DF2's simulation.", "gases_given_off_less_taken_up_per_nm2": {"CH2CO(g)": 6.4, "Cu(acac)2(g)": -5.8, "Hacac(g)": 5.2, "H2O(g)": 2.4, "CH3CCH(g)": 2.2, "H2(g)": 0.94, "CO(g)": 0.016}, "left_on_each_nm2": {"CH3C(C)O*": 2.9, "CH2CC*": 1.2, "O*": 1.1, "CH3CC*": 0.085, "CH3C(CH)O*": 0.054}, "one_of_its_routes": "Cu(acac)2(g) → Cu(s) + 4/3 Hacac(g) + 2/3 CH3C(C)O* + 2/3 CH2CO(g)", "steps": [{"step": "Cu(acac)2(g) → Cu(acac)2*", "values": "as above"}, {"step": "Cu(acac)2* → Cu(acac)* + acac*", "values": "as above"}, {"step": "Cu(acac)* → Cu* + acac*", "values": "as above"}, {"step": "acac* → CH3C(O)CHC(CH2)O* + H*", "times": "2/3", "values": "as above"}, {"step": "CH3C(O)CHC(CH2)O* → CH3C(CH)O* + CH2CO*", "times": "2/3", "values": "as above"}, {"step": "CH3C(CH)O* → CH3C(C)O* + H*", "times": "2/3", "rev-vdW-DF2": [0.83, 1.45, -0.7, 1.8, 3.5], "r²SCAN+rVV10": [0.8, 1.48, -1.0, 1.5, 3.3], "optB88-vdW": [0.87, 1.5, -1.2, 1.3, 3.1], "RPBE": [0.86, 1.53, -1.5, 1.1, 2.9], "bonds_at_the_saddle": "C–H 1.86 Å", "log10_prefactor": 14.5}, {"step": "acac* + H* → Hacac*", "times": "4/3", "rev-vdW-DF2": [-0.1, 0.94, 4.2, 5.8, 7.0], "r²SCAN+rVV10": [0.28, 1.18, 1.6, 3.7, 5.2], "optB88-vdW": [-0.1, 0.99, 3.6, 5.4, 6.6], "RPBE": [-0.41, 1.01, 3.3, 5.1, 6.4], "bonds_at_the_saddle": "O–H 1.42 Å", "log10_prefactor": 14.1}, {"step": "Hacac* → Hacac(g)", "times": "4/3", "rev-vdW-DF2": [0.58, 0.58, 10.8, 11.7, 12.3], "r²SCAN+rVV10": [0.81, 0.81, 8.3, 9.7, 10.6], "optB88-vdW": [0.73, 0.73, 9.2, 10.4, 11.2], "RPBE": [-0.42, 0.0, 13.0, 13.1, 13.1], "log10_prefactor": 16.8}, {"step": "CH2CO* → CH2CO(g)", "times": "2/3", "values": "as above"}, {"step": "Cu* → Cu(s)", "values": "as above"}]}, "by_thermodynamics": {"about": "Each reactant's most favourable overall reaction by itself or with the film, whatever its rate, among the calculated solids and this network's gases, by rev-vdW-DF2's free energy at 300 °C.", "Cu(acac)2": {"reaction": "Cu(acac)2(g) → Cu(s) + 9/2 C(s) + 2 CO2(g) + 7/2 CH4(g)", "electronic energy, and free energy at 200, 300 and 400 °C with each gas at 1 bar, in eV": {"rev-vdW-DF2": [-3.47, -6.43, -6.98, -7.52], "r²SCAN+rVV10": [-3.21, -6.17, -6.73, -7.27], "optB88-vdW": [-3.44, -6.4, -6.96, -7.5], "RPBE": [-3.61, -6.57, -7.13, -7.67]}, "agreement": "The functionals agree on the sign at 300 °C, where they differ by up to 0.40 eV, or 6% of its mean size."}, "O2": {"reaction": "4 Cu(s) + O2(g) → 2 Cu2O(s)", "electronic energy, and free energy at 200, 300 and 400 °C with each gas at 1 bar, in eV": {"rev-vdW-DF2": [-2.82, -2.08, -1.93, -1.79], "r²SCAN+rVV10": [-2.95, -2.21, -2.06, -1.92], "optB88-vdW": [-3.21, -2.47, -2.33, -2.18], "RPBE": [-1.99, -1.24, -1.1, -0.95]}, "agreement": "The functionals agree on the sign at 300 °C, where they differ by up to 1.23 eV, or 66% of its mean size."}}, "decomposition_in_the_gas": {"method": "Single points in Gaussian bases in our DFT code, on PBE0-D3(BJ) structures, for the single steps that a search with the learned potential OrbMol-v2 found likeliest. Saddles have transition-state theory's rates, and bonds that break without one a ceiling, from rejoining at every collision. The rates are for 10 Pa of the vapour in 100 Pa of N2, and are forward ones alone, so less is lost where the products rejoin. Surfaces, chains and routes of several steps aren't counted, and can be far faster. Against 5 measured rates of silanes' and aluminium alkyls' eliminations at high pressure, the rates were off by a mean factor of 18.1 in ωB97M-V, 19.8 in PBE0-D3(BJ) and 86.0 in r²SCAN-D4. As free-energy barriers, in ωB97M-V, 8 differences between them of over 0.2 eV (0.68 on average) were 29% off, and 100% had the right sign. So ωB97M-V missed our pass mark (tenfold, with differences under 50% off and 85% right in sign). No transition metal's rate was checked, nor the slowing at low pressure. These rates aren't in the simulation.", "Cu(acac)2": {"fastest_at_400_°C": "Cu(acac)2 → Cu(acac) + acac", "log10 of a ceiling on the calculated channels' forward rate per second at 200, 300 and 400 °C": {"ωB97M-V": [-11.2, -6.0, -2.1], "PBE0-D3(BJ)": [-11.6, -6.8, -3.0], "r²SCAN-D4": [-8.2, -4.2, -1.4], "ωB97M(2)": [-9.2, -4.1, -0.4]}}, "O2": {"fastest_at_400_°C": "O2 → 2 O", "log10 of a ceiling on the calculated channels' forward rate per second at 200, 300 and 400 °C": {"ωB97M-V": [-48.3, -38.7, -32.0], "PBE0-D3(BJ)": [-49.1, -39.4, -32.5], "r²SCAN-D4": [-51.4, -41.2, -34.1], "ωB97M(2)": [-47.9, -38.4, -31.7], "CCSD(T)": [-45.8, -36.6, -30.2]}}}}, "simulated_growth": {"about": "Simulated every 25 °C. Growth is the metal's atoms a nm² in the last cycle, and counts from 0.15. It's unlimited, as in chemical vapour deposition, if it's over 30 or if a dose of the precursor by itself still deposits over a quarter as much after 200 to 1,900 s of it, on the shared steps, which lack any traps or routes that this cycle's add. That deposit may then still be changing, by tenfold or more. What one reactant deposits otherwise is named at about that share, and etching is a net loss of the metal. Such rates assume an endless supply of gas. Self-limited growth needn't be saturated, since the cycle may clear the residues that stop a reactant by itself. A window is where growth is self-limited, the metal's share of the deposit is within 9 at.% of the film's, the precursor doesn't go on depositing with its residues, and no foreign solid is named. One is named only if it's favoured at the end of every dose (in unlimited growth, of the precursor's), among the elements and the incomplete set of compounds, nearly all binary, that were calculated. The face also has to hold over one atom a nm² of each of its foreign elements, even if only in whole ligands, so a solid may be favoured within a window too. Of several, the one that gains most for each of its atoms is named, though another may be more stable. Wherever growth passed those tests as self-limited, up to five cycles were also run with the precursor's dose 100 times as long, and likewise with that of any co-reactant with Al or Zn. The precursor's part of a deposit is its metal, and that co-reactant's is all the rest. Unless that part was then under 4.5 atoms a nm², or under 7.5 times the usual growth, whole runs followed with the dose 10 and 100 times as long, and one that swings gives its mean. A rise from one length to the next is steep if each usual dose's length adds over 0.15 atoms a nm², and over a quarter of the usual growth. Growth doesn't count as self-limited where that part passes 45 atoms a nm² (80 for the precursor on a metal, with a co-reactant of Si or B, or with one of Al or Zn where the precursor alone deposits under 0.15) with or after a steep rise, even if it then levels off. Where the hundredfold dose gave under 45, but over 13.5 and over 22.5 times the usual growth, a dose 1,000 times as long was run too, which counts only if its own rise is steep. All those runs start from the clean face, which a longer dose can poison sooner, so a rise can be missed. The amounts are given up to 400 °C, and not for the further runs. All four functionals put every checked deposition from a halide, a carbonyl or RuO4 too far uphill, by about half of its enthalpy's mean size, so a lack of growth, or etching, may be false even where they agree.", "doubt": "With O2 or O3 alone, all 12 checked published processes of Co, Cu, Ni and W gave oxides, which can't grow in these cycles, so the growth of metallic Cu is probably false. At 275 to 325 °C in rev-vdW-DF2; 300 to 350 °C in r²SCAN+rVV10; 325 to 350 °C in optB88-vdW the deposit rises in step with the precursor's dose, though the precursor alone deposits almost nothing. That run has only the shared steps, and may crowd the precursor's own O, N or Si differently, so either result may be false. As the precursor lands, a ligand already lets go of much of its hold on the metal, so its binding includes that, and its first barriers aren't those of the whole molecule. Whether a search finds such a form is partly chance, and can make similar precursors' binding differ by over 2 eV. The precursor's carbon has no sink in the model's main runs, so any that stays shuts the face, and limits the growth by assumption. A lack of deposition by the precursor alone, or a window's upper end, is therefore no sign that it's stable. In the other limit, if its carbon can also become graphite with no barrier, which may be too easy, the precursor alone first goes on depositing at 450 °C in rev-vdW-DF2. Only bare C atoms and chains become graphite, so any other fragments can jam the face, and delay that by over 100 K. Near or below the simulated amounts of O*, DFT's layers rebuild the face or react, so their saturation is unsure, and a real face may go on reacting. Whether rev-vdW-DF2 has a window rests on which adsorbates are assumed to crowd each other.", "rev-vdW-DF2": {"outcomes": {"50 °C": "no growth of Cu, with solid CuO favoured", "75 °C": "self-limited growth, with solid C favoured", "100 to 250 °C": "self-limited growth", "275 to 325 °C": "growth; the deposit rises steeply with a longer dose of Cu(acac)2, to several layers", "350 to 650 °C": "unlimited growth, with solid C favoured"}, "°C": [100, 150, 200, 250, 300, 350, 400], "Cu in a cycle": [2.9, 2.8, 3.5, 4.5, 9.6, 67, 480], "Cu from the precursor alone, with no sink for its carbon": [0, 0.023, 0, 0, 0, 0.013, 0], "Cu from the precursor alone, if its residues can form solids, and its carbon graphite, with no barrier": [0, 0.023, 0, 0, 0, 0.013, 0], "atoms a nm² in a cycle with longer doses of Cu(acac)2": {"250 °C": {"times as long": [1, 10, 100], "Cu": [4.5, 7.2, 35]}, "275 °C": {"times as long": [1, 10, 100], "Cu": [5.5, 18, 150]}, "300 °C": {"times as long": [1, 10, 100], "Cu": [9.6, 60, 580]}, "325 °C": {"times as long": [1, 10, 100], "Cu": [23, 200, 2000]}}, "C left in broken ligands by its first dose": [0.7, 4.1, 11, 17, 17, 14, 13], "at_50_°C_where_the_cycles_give_no_growth": {"left_on_each_nm2": {"O*": 8.9, "CuO(acac)*": 1.6, "CH3C(O)O*": 1.2}, "most_limiting_step": "Cu(acac)* + O* → Cu(CH3C(O)CHC(CH2)O)* + OH*, in the dose and purge of Cu(acac)2. Its barrier on the bare face is 0.64 eV. Made ten times faster both ways, it raises the growth a few cycles later from 0.00017 to 0.0015, the most of 32 tried that pile up no residue. Over the last 20 of 200 more cycles the mean growth is 0.001 with that haste, and 0.00016 without."}}, "r²SCAN+rVV10": {"outcomes": {"50 to 75 °C": "no growth of Cu, with solid C favoured", "100 to 125 °C": "self-limited growth, with solid C favoured", "150 to 275 °C": "self-limited growth", "300 to 350 °C": "growth; the deposit rises steeply with a longer dose of Cu(acac)2, to several layers", "375 to 650 °C": "unlimited growth, with solid C favoured"}, "°C": [100, 150, 200, 250, 300, 350, 400], "Cu in a cycle": [0.9, 2.0, 2.5, 2.7, 4.0, 15, 99], "Cu from the precursor alone, with no sink for its carbon": [0, 0, 0.015, 0, 0, 0, 0.0055], "Cu from the precursor alone, if its residues can form solids, and its carbon graphite, with no barrier": [0, 0, 0.015, 0, 0, 0, 0.0079], "atoms a nm² in a cycle with longer doses of Cu(acac)2": {"275 °C": {"times as long": [1, 10, 100], "Cu": [3.1, 5.8, 33]}, "300 °C": {"times as long": [1, 10, 100], "Cu": [4.0, 14, 120]}, "325 °C": {"times as long": [1, 10, 100], "Cu": [6.5, 41, 400]}, "350 °C": {"times as long": [1, 10, 100], "Cu": [15, 130, 1200]}}, "C left in broken ligands by its first dose": [6.8, 13, 16, 13, 17, 17, 16], "at_75_°C_where_the_cycles_give_no_growth": {"left_on_each_nm2": {"O*": 8.9, "CH3C(O)O*": 5.2, "CuO(acac)*": 0.31, "CH2C(O)O*": 0.14}, "most_limiting_step": "CH2C(O)O* → CO2* + CH2*, in the dose and purge of O2. Its barrier on the bare face is 1.25 eV. Made ten times faster both ways, it raises the growth a few cycles later from 0.045 to 0.076, the most of 28 tried that pile up no residue. Over the last 20 of 200 more cycles the mean growth is 0.17 with that haste, and 0.043 without."}}, "optB88-vdW": {"outcomes": {"50 °C": "no growth of Cu, with solid CuO favoured", "75 °C": "no growth of Cu, with solid C favoured", "100 °C": "self-limited growth, with solid C favoured", "125 to 300 °C": "self-limited growth", "325 to 350 °C": "growth; the deposit rises steeply with a longer dose of Cu(acac)2, to several layers", "375 to 650 °C": "unlimited growth, with solid C favoured"}, "°C": [100, 150, 200, 250, 300, 350, 400], "Cu in a cycle": [2.8, 3.0, 3.3, 4.1, 5.0, 15, 100], "Cu from the precursor alone, with no sink for its carbon": [0, 0.022, 0, 0, 0, 0.019, 0.014], "Cu from the precursor alone, if its residues can form solids, and its carbon graphite, with no barrier": [0, 0.022, 0, 0, 0, 0.022, 0.019], "atoms a nm² in a cycle with longer doses of Cu(acac)2": {"300 °C": {"times as long": [1, 10, 100], "Cu": [5.0, 12, 82]}, "325 °C": {"times as long": [1, 10, 100], "Cu": [7.5, 34, 310]}, "350 °C": {"times as long": [1, 10, 100], "Cu": [15, 110, 1100]}}, "earlier_cycles_that_did_grow_where_the_last_doesn't,_if_ten_or_more": {"75 °C": 13}, "C left in broken ligands by its first dose": [0.034, 0.45, 4.9, 16, 17, 15, 12], "at_75_°C_where_the_cycles_give_no_growth": {"left_on_each_nm2": {"O*": 8.8, "CH3C(O)O*": 5.4, "CuO(acac)*": 0.26}, "most_limiting_step": "CH2C(O)O* → CO2* + CH2*, in the dose and purge of O2. Its barrier on the bare face is 1.11 eV. Made ten times faster both ways, it raises the growth a few cycles later from 0.075 to 1.4, the most of 22 tried that pile up no residue. Over the last 20 of 200 more cycles the mean growth is 1.4 with that haste, and 0.075 without."}}, "RPBE": {"outcomes": {"50 to 375 °C": "no growth of Cu, with solid Cu2O favoured", "400 to 650 °C": "no growth of Cu"}, "°C": [100, 150, 200, 250, 300, 350, 400], "Cu in a cycle": [0, 0, 0, 0, 0, 0, 0], "Cu from the precursor alone, with no sink for its carbon": [0, 0, 0, 0, 0, 0, 0], "Cu from the precursor alone, if its residues can form solids, and its carbon graphite, with no barrier": [0, 0, 0, 0, 0, 0, 0], "C left in broken ligands by its first dose": [0, 0, 0, 0, 0, 0, 0], "at_400_°C_where_the_cycles_give_no_growth": {"left_on_each_nm2": {"O*": 6.7}}}, "rev-vdW-DF2, if every adsorbate crowds every other": {"50 to 175 °C": "no growth of Cu, with solid CuO favoured", "200 to 225 °C": "no growth of Cu, with solid C favoured", "250 to 275 °C": "self-limited growth, with solid C favoured", "300 to 375 °C": "no growth of Cu, with solid CuO favoured", "400 to 425 °C": "no growth of Cu, with solid Cu2O favoured", "450 to 650 °C": "unlimited growth, with solid C favoured"}}, "one_simulated_cycle": {"about": "Cycle 4 of rev-vdW-DF2's simulation at 225 °C, on each nm². Only the largest amounts are given.", "doses": [{"dose": "Cu(acac)2", "gases_given_off_less_taken_up": {"H2O(g)": 7.0, "Cu(acac)2(g)": -4.2, "CH2CO(g)": 4.0, "CO(g)": 2.6, "CH3C(O)CHCO(g)": 1.9, "Hacac(g)": 1.4, "CO2(g)": 0.99}, "left_after_its_purge": {"CH3C(CH)O*": 2.2, "CH3CC*": 2.1, "CH3C(O)O*": 0.53, "C2*": 0.3, "CHC*": 0.2}}, {"dose": "O2", "gases_given_off_less_taken_up": {"O2(g)": -15, "CO2(g)": 7.9, "H2O(g)": 3.6, "CH3C(O)CHO(g)": 2.2, "HCHO(g)": 0.53, "CO(g)": 0.016}, "left_after_its_purge": {"O*": 8.9, "CH3C(C)O*": 0.076}}]}, "simulated_window_up_to_400_°C": {"rev-vdW-DF2": "100 to 250 °C", "r²SCAN+rVV10": "150 to 275 °C", "optB88-vdW": "125 to 300 °C", "RPBE": "none", "agreement": "The functionals disagree on whether there is one.", "rev-vdW-DF2, if every adsorbate crowds every other": "none", "what the precursor's own deposition leaves of each window if its carbon can also become graphite with no barrier": {"rev-vdW-DF2": "100 to 250 °C", "r²SCAN+rVV10": "150 to 275 °C", "optB88-vdW": "125 to 300 °C"}, "solids_within_a_cycle": "At 225 °C rev-vdW-DF2 favours solid C after Cu(acac)2, by 1.48 eV an atom; and CuO after O2, by 0.36 eV an atom. The model keeps such atoms on top, for another dose to remove, so a real film may be less pure, or that solid.", "self-limited growth, without the window's other conditions": {"rev-vdW-DF2": "75 to 250 °C", "r²SCAN+rVV10": "100 to 275 °C", "optB88-vdW": "100 to 300 °C", "RPBE": "none"}}}